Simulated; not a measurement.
{"formula": "C15H23NO", "space_group": "C2", "property": "band gap under pressure", "method": {"name": "r²SCAN+rVV10, from cells of slightly less and more volume with the shape and atoms relaxed, at 0 K", "program": "dft", "known_error": "In our tests of r²SCAN on nine mostly stiff crystals without moments, the gap's dE/d ln V was on average 1.0 eV from the measured one and its dE/dP 7 meV per GPa, though a soft crystal's error per GPa can be many times that."}, "notes": ["Its molecules, chains or layers are only weakly bound to one another, so the modulus, and any slope per GPa, is rough.", "The remaining notes are on the crystal's structure and ground state.", "In a crystal of molecules, the gap in r²SCAN+rVV10 was typically 35 to 45% narrower than by G₀W₀ in our tests."], "caution": "Some of these results are doubtful; see the notes after them.", "structure": {"cell": {"a": 15.991, "b": 5.78, "c": 14.488, "beta": 95.82}, "sites": [["C", "4c", 0.0288, -0.0047, 0.2134], ["C", "4c", 0.065, 0.0478, 0.3847], ["C", "4c", 0.0784, 0.3778, 0.2758], ["C", "4c", 0.0871, 0.1159, 0.2884], ["C", "4c", 0.1022, 0.4572, 0.9253], ["C", "4c", 0.1091, 0.6279, 0.5954], ["C", "4c", 0.1323, 0.2437, 0.9584], ["C", "4c", 0.1472, 0.5849, 0.8658], ["C", "4c", 0.176, 0.2517, 0.6483], ["C", "4c", 0.1906, 0.4916, 0.6108], ["C", "4c", 0.2077, 0.1591, 0.9316], ["C", "4c", 0.2224, 0.5, 0.838], ["C", "4c", 0.2307, 0.1395, 0.2258], ["C", "4c", 0.2523, 0.2867, 0.8717], ["C", "4c", 0.2447, 0.1338, 0.3297], ["H", "4c", 0.0004, 0.0958, 0.3937], ["H", "4c", 0.0358, 0.0555, 0.7851], ["H", "4c", 0.0143, 0.4279, 0.2867], ["H", "4c", 0.0308, 0.8083, 0.2235], ["H", "4c", 0.0432, 0.5245, 0.9449], ["H", "4c", 0.0478, 0.034, 0.1447], ["H", "4c", 0.0719, 0.8611, 0.3947], ["H", "4c", 0.0609, 0.5259, 0.5551], ["H", "4c", 0.0867, 0.6744, 0.6616], ["H", "4c", 0.1069, 0.1358, 0.4378], ["H", "4c", 0.0973, 0.1428, 0.0046], ["H", "4c", 0.0887, 0.4309, 0.2054], ["H", "4c", 0.121, 0.4753, 0.3252], ["H", "4c", 0.1187, 0.787, 0.5573], ["H", "4c", 0.1239, 0.7518, 0.8405], ["H", "4c", 0.1408, 0.2587, 0.7088], ["H", "4c", 0.14, 0.1512, 0.5943], ["H", "4c", 0.1893, 0.7218, 0.1505], ["H", "4c", 0.2317, -0.006, 0.9578], ["H", "4c", 0.2134, 0.3111, 0.1989], ["H", "4c", 0.2336, 0.2992, 0.3623], ["H", "4c", 0.2357, 0.1652, 0.6684], ["H", "4c", 0.2507, 0.822, 0.4821], ["O", "4c", 0.2212, 0.4704, 0.5202], ["N", "4c", 0.1724, 0.0225, 0.2806]], "relaxed_in": "r²SCAN+rVV10", "starting_structure": "a measured one from the Crystallography Open Database"}, "values": {"gap_slope_with_pressure_meV_per_GPa": -97.6, "gap_slope_with_log_volume_eV": 1.0, "least_direct_gap_slope_with_log_volume_eV": 0.9, "hydrostatic_bulk_modulus_GPa": 10.2}, "ground_state": {"method": "r²SCAN+rVV10", "program": "dft", "energy_above_hull_meV_per_atom": 131, "band_gap_eV": 4.11, "magnetic_order": "none"}, "notes_on_the_results": {"notes": ["With 2% less and more volume (steps of 0.02 in ln V), and the shape and atoms relaxed, the pressure changes by +0.22 and −0.18 GPa, which is a bulk modulus of 10.2 GPa. Each 1% of volume changes a by 0.35%, b by 0.33% and c by 0.32%, and the angles too.", "The r²SCAN+rVV10 gap changes by −21 meV when squeezed and by +19 meV when stretched, so dE/d ln V is 1.00 eV and dE/dP is −97.6 meV per GPa.", "The least direct gap changes by −18 meV when squeezed and by +18 meV when stretched, so its dE/d ln V is 0.90 eV and its dE/dP is −88.2 meV per GPa.", "A slope of under 1 eV in the volume is within the method's error, so even its sign is unsure.", "The remaining notes are on the crystal's structure and ground state.", "Its volume ends 7% smaller than in the measured structure from which it began. The calculation leaves out thermal and zero-point expansion."]}, "run_times": {"this_property": ["r²SCAN+rVV10 relaxation in a fixed cell, 9 runs (80 atoms, 80 k-points): from 50 s (1 step) to 4.0 min (10 steps) on 16 vCPUs, summing to 21 min.", "r²SCAN+rVV10 single point with band energies, 3 runs (80 atoms, 16 k-points): from 35 s (bands at 30 k-points) to 39 s (bands at 26 k-points) on 16 vCPUs (Intel Xeon), summing to 1.8 min.", "Together these used 6.0 vCPU-hours."]}}